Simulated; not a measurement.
{"material": "A free film of hexagonal (P-3m1) La2O3 with (0001) faces, 6 layers of cations thick, in a 2×2 cell, at its crystal's own lattice, bare, doped with 1 × (2 N for O and 1 O vacancy) in the cell", "series": ["A free film of hexagonal (P-3m1) La2O3 with (0001) faces, 6 layers of cations thick, in a 2×2 cell, at its crystal's own lattice, bare, doped with 1 × (a dopant's neutral group) in the cell. What changes is the dopant."], "method": "Plane-wave PAW DFT in VASP 6.6.1, with static nuclei and a 600 eV cutoff, on a neutral periodic film of La24O33N2 with 14 Å of vacuum and a dipole correction. It was cut from the crystal's r²SCAN+rVV10 structure (indexed on a cell of 3.927, 3.927 and 6.079 Å at 90.0°, 90.0° and 120.0°), with a face of 7.855 × 7.855 Å at 60.0°. Energies are on a 1×2 k-mesh that is shifted off Γ. Levels are on a 2×2 one with Γ, which can miss a band's edge, and so are HSE06's energies, as differences from r²SCAN+rVV10's. One-shot HSE06 is HSE06's energy and levels on r²SCAN+rVV10's orbitals, without self-consistency. There is no vibrational energy, substrate or electrode. The cell has 24 cation sites, 4 in each layer, so the dopants aren't dilute. At each depth the learned potential PET-MAD, with an electrostatic term of ours, searched their sites and surroundings, from the undoped film's r²SCAN+rVV10 structure. The dopants stay in the named layers of cations, or for an anion beside them, and anything that only balances their charge may lie about a layer further. The middle is only 2 layers under a face's, so it isn't the bulk. It is both central layers, which dopants may share, so the sign of the vacuum's step there can depend on which the search took. r²SCAN+rVV10 relaxed the lowest few, with every atom free and steps from PET-MAD, and the other functionals' values are single points on the lowest that keeps the phase, or failing that the lowest. For the solution energy the undoped film takes up 2 NH3 and gives off 3 H2O, with molecules as free ones at 0 K. By our own mark, a doped film keeps its phase if the bonds of the half of its cations that lie furthest from the dopants are, as vectors, within 0.16 Å of the undoped film's on average.", "known_errors": ["r²SCAN+rVV10's segregation energies, against 4 estimated from annealed surfaces (Y in ZrO2 and Al2O3, Ca in MgO and Mg in Al2O3): 143% off on average (our mark is 50%), and 3 are too large in size; 4 of 4 have the right sign. This missed our marks. Their trends across dopants, and the solution energies, are unchecked.", "The crystals' ionisation energies in HSE06, one-shot or self-consistent, against 9 from photoemission on oxides and GaN: 7% off on average (our mark is 10%), and 3 are too large in size; the changes between them are 71% off (mark 50%), and 24 of 27 go the right way. This missed our marks.", "A search with twice the effort, from another seed, found a lower form, by over 0.05 eV a cell, in 3 of 35 of the dopants' depths that keep their phase. The largest gain was 1.05 eV a cell, or 70% of their mean solution energy.", "In PBEsol, Quantum ESPRESSO's energies for each area differ from VASP's by 1.1% on average, in 82 of our bare films.", "On average over the 28 of our bare La2O3 films that had both, one-shot HSE06 differs from self-consistent HSE06 by 0.1% in the energy for each area, +0.13 eV (+2.4%) in the ionisation energy and +0.15 eV (+3.5%) in the gap.", "A dopant's own empty level may be further off. One-shot gaps are wider than self-consistent ones by 10% in TiO2, 32% in CeO2, and within 5% of them in our other compounds that had both.", "A doped film often has several nearly tied forms, and which is lowest can change the vacuum's step by 1 eV, or as much as its whole size."], "thickness_at_the_crystal's_density_nm": 1.82, "segregation_energy_eV_per_N": {"about": "The film's energy with the dopants there, over that with them in its middle.", "in the top layer": {"r²SCAN+rVV10": -0.242, "r²SCAN": -0.204, "PBEsol": -0.258, "LDA": -0.34, "one-shot HSE06": -0.208, "methods_agree_on_the_sign": "yes"}, "in the second layer": {"r²SCAN+rVV10": 0.112, "r²SCAN": 0.109, "PBEsol": 0.002, "LDA": -0.079, "one-shot HSE06": 0.03, "methods_agree_on_the_sign": "no"}}, "about_the_edges": "Against the vacuum beside each face. The film's own edges are its last filled and first empty levels, wherever in the film they lie.", "the_undoped_film's_own_edges_eV": {"r²SCAN+rVV10": {"top": {"ionisation_energy": 5.73, "electron_affinity": 1.34}, "bottom": {"ionisation_energy": 5.73, "electron_affinity": 1.34}, "gap": 4.39}, "one-shot HSE06": {"top": {"ionisation_energy": 6.44, "electron_affinity": 0.96}, "bottom": {"ionisation_energy": 6.44, "electron_affinity": 0.96}, "gap": 5.48}}, "about_the_sites": "Coordinations are Hoppe's effective ones, with their weighted bond lengths, and charges are Bader's. A vacancy's place is the undoped film's O site that is left over when the others are paired with the doped film's anions. Those often move so that two or more sites share the vacancy, and another of them, a few Å away, could then as well have been given.", "with_the_dopants": {"in the top layer": {"search": "PET-MAD relaxed 796 starts, of which 0 left the phase, and r²SCAN+rVV10 relaxed 1.", "r²SCAN+rVV10_change_in_the_bonds_far_from_them_A": 0.01, "that_change_in_each_layer_from_the_top_A": [0.58, 0.13, 0.02, 0.01, 0.01, 0.01], "solution_energy_eV_per_N": {"r²SCAN+rVV10": 3.726, "r²SCAN": 3.685, "PBEsol": 3.368, "LDA": 3.575, "one-shot HSE06": 3.48, "methods_agree_on_the_sign": "yes"}, "change_from_the_undoped_film_in_the_top's_vacuum_over_the_bottom's_eV": {"r²SCAN+rVV10": -0.27, "r²SCAN": -0.28, "PBEsol": -0.25, "LDA": -0.25}, "the_film's_own_edges_eV": {"r²SCAN+rVV10": {"top": {"ionisation_energy": 4.12, "electron_affinity": 2.14}, "bottom": {"ionisation_energy": 4.39, "electron_affinity": 2.42}, "gap": 1.98}, "one-shot HSE06": {"top": {"ionisation_energy": 4.63, "electron_affinity": 1.89}, "bottom": {"ionisation_energy": 4.9, "electron_affinity": 2.16}, "gap": 2.74}}, "r²SCAN+rVV10_sites": [{"what": "N", "depth_under_the_top_layer_A": 1.25, "as": "1 N on 6 cations at 2.73 Å, -1.81 e"}, {"what": "N", "depth_under_the_top_layer_A": 1.26, "distances_to_those_before_A": [3.93], "as": "1 N on 6 cations at 2.65 Å, -1.69 e"}, {"what": "O vacancy", "depth_under_the_top_layer_A": -0.6, "distances_to_those_before_A": [2.8, 4.83]}]}, "in the second layer": {"search": "PET-MAD relaxed 796 starts, of which 0 left the phase, and r²SCAN+rVV10 relaxed 3. The others ended +0.16 and +0.27 eV from this one.", "r²SCAN+rVV10_change_in_the_bonds_far_from_them_A": 0.04, "that_change_in_each_layer_from_the_top_A": [0.71, 0.61, 0.14, 0.05, 0.03, 0.03], "solution_energy_eV_per_N": {"r²SCAN+rVV10": 4.08, "r²SCAN": 3.999, "PBEsol": 3.628, "LDA": 3.836, "one-shot HSE06": 3.718, "methods_agree_on_the_sign": "yes"}, "change_from_the_undoped_film_in_the_top's_vacuum_over_the_bottom's_eV": {"r²SCAN+rVV10": -0.47, "r²SCAN": -0.47, "PBEsol": -0.42, "LDA": -0.42}, "the_film's_own_edges_eV": {"r²SCAN+rVV10": {"top": {"ionisation_energy": 3.91, "electron_affinity": 1.95}, "bottom": {"ionisation_energy": 4.38, "electron_affinity": 2.43}, "gap": 1.95}, "one-shot HSE06": {"top": {"ionisation_energy": 4.38, "electron_affinity": 1.6}, "bottom": {"ionisation_energy": 4.85, "electron_affinity": 2.07}, "gap": 2.78}}, "r²SCAN+rVV10_sites": [{"what": "N", "depth_under_the_top_layer_A": 3.6, "as": "1 N on 4 cations at 2.34 Å, -1.67 e"}, {"what": "N", "depth_under_the_top_layer_A": 2.64, "distances_to_those_before_A": [4.05], "as": "1 N on 4 cations at 2.41 Å, -1.75 e"}, {"what": "O vacancy", "depth_under_the_top_layer_A": 1.57, "distances_to_those_before_A": [4.91, 2.31]}]}, "in the middle": {"search": "PET-MAD relaxed 866 starts, of which 97 left the phase, and r²SCAN+rVV10 relaxed 3. The others ended +0.00 and +0.02 eV from this one.", "r²SCAN+rVV10_change_in_the_bonds_far_from_them_A": 0.04, "that_change_in_each_layer_from_the_top_A": [0.09, 0.26, 0.5, 0.12, 0.02, 0.02], "solution_energy_eV_per_N": {"r²SCAN+rVV10": 3.968, "r²SCAN": 3.889, "PBEsol": 3.626, "LDA": 3.915, "one-shot HSE06": 3.688, "methods_agree_on_the_sign": "yes"}, "change_from_the_undoped_film_in_the_top's_vacuum_over_the_bottom's_eV": {"r²SCAN+rVV10": -0.45, "r²SCAN": -0.45, "PBEsol": -0.4, "LDA": -0.41}, "the_film's_own_edges_eV": {"r²SCAN+rVV10": {"top": {"ionisation_energy": 3.94, "electron_affinity": 1.62}, "bottom": {"ionisation_energy": 4.4, "electron_affinity": 2.07}, "gap": 2.32}, "one-shot HSE06": {"top": {"ionisation_energy": 4.45, "electron_affinity": 1.19}, "bottom": {"ionisation_energy": 4.9, "electron_affinity": 1.64}, "gap": 3.26}}, "r²SCAN+rVV10_sites": [{"what": "N", "depth_under_the_top_layer_A": 7.48, "as": "1 N on 6 cations at 2.72 Å, -1.81 e"}, {"what": "N", "depth_under_the_top_layer_A": 7.46, "distances_to_those_before_A": [3.93], "as": "1 N on 6 cations at 2.67 Å, -1.73 e"}, {"what": "O vacancy", "depth_under_the_top_layer_A": 5.51, "distances_to_those_before_A": [2.88, 4.9]}]}}, "r²SCAN+rVV10_structure_with_the_dopants_in_the_top_layer": {"cell_A": [[7.855, 0.0, 0.0], [3.927, 6.803, 0.0], [0.0, 0.0, 30.6]], "fractional_positions": {"O": "0.8391 0.8236 0.7712; 0.3452 0.8239 0.7712; 0.3367 0.3348 0.7651; 0.9870 0.4933 0.6986; 0.5271 0.4939 0.6984; 0.1742 0.6593 0.6265; 0.1800 0.1603 0.6254; 0.6681 0.1605 0.6253; 0.6723 0.6640 0.6241; 0.3392 0.3302 0.5672; 0.8416 0.3254 0.5666; 0.3389 0.8270 0.5662; 0.8423 0.8273 0.5662; 0.5067 0.4929 0.4967; 0.0088 0.4930 0.4967; 0.5059 0.9965 0.4965; 0.0072 0.9940 0.4960; 0.6739 0.6607 0.4266; 0.1739 0.6607 0.4264; 0.6737 0.1609 0.4261; 0.1737 0.1609 0.4261; 0.8406 0.8275 0.3682; 0.3405 0.8276 0.3682; 0.8405 0.3274 0.3680; 0.3405 0.3274 0.3677; 0.0075 0.9935 0.2984; 0.5083 0.9923 0.2982; 0.0055 0.4955 0.2981; 0.5073 0.4954 0.2980; 0.1739 0.1611 0.2295; 0.6736 0.1611 0.2295; 0.1740 0.6606 0.2292; 0.6739 0.6607 0.2288", "La": "0.1675 0.6730 0.7479; 0.6627 0.6825 0.7432; 0.6670 0.1404 0.7430; 0.2005 0.1408 0.7429; 0.8419 0.3248 0.6487; 0.3399 0.3290 0.6464; 0.8404 0.8267 0.6459; 0.3417 0.8261 0.6459; 0.1736 0.1618 0.5454; 0.6730 0.1619 0.5454; 0.6747 0.6590 0.5453; 0.1738 0.6606 0.5446; 0.8404 0.8280 0.4479; 0.3402 0.8281 0.4479; 0.8408 0.3268 0.4478; 0.3407 0.3270 0.4476; 0.6737 0.6610 0.3467; 0.1735 0.6614 0.3466; 0.6742 0.1605 0.3464; 0.1736 0.1605 0.3464; 0.3406 0.3278 0.2491; 0.8403 0.3282 0.2490; 0.3412 0.8269 0.2489; 0.8405 0.8270 0.2489", "N": "0.9944 0.0183 0.7035; 0.5129 0.9823 0.7032"}}, "run_times": ["a crystal's r²SCAN+rVV10 relaxation in VASP, with steps from PET-MAD (5 atoms): 461 s on 8 vCPUs (AMD EPYC).", "a search of the faces with the learned potential PET-MAD, 4 runs (15 to 60 atoms): 76 to 235 s each on 16 vCPUs (AMD EPYC, Intel Xeon).", "a film's r²SCAN+rVV10 relaxation in VASP, with steps from PET-MAD (15 atoms): 491 s on 8 vCPUs (Intel Xeon).", "a film's r²SCAN+rVV10 relaxation in VASP, with steps from PET-MAD, 13 runs (59 to 60 atoms): 1,221 to 3,447 s each on 16 vCPUs (AMD EPYC, Intel Xeon).", "a search of the dopants' sites with the learned potential PET-MAD, 12 runs (59 atoms): 218 to 546 s each on 32 vCPUs (AMD EPYC, Intel Xeon).", "a film's single points in VASP, in r²SCAN+rVV10, r²SCAN, PBEsol and the LDA, with Bader's charges by critic2, 4 runs (59 to 60 atoms): 1,859 to 3,020 s each on 16 vCPUs (AMD EPYC, Intel Xeon).", "a film's one-shot HSE06 single point in VASP, after one in r²SCAN+rVV10, 4 runs (59 to 60 atoms): 1,608 to 1,879 s each on 32 vCPUs (AMD EPYC, Intel Xeon).", "a crystal's single points in VASP, in r²SCAN+rVV10, r²SCAN, PBEsol and the LDA, with Bader's charges by critic2 (20 atoms): 705 s on 8 vCPUs (AMD EPYC).", "a crystal's one-shot HSE06 single point in VASP, after one in r²SCAN+rVV10 (20 atoms): 252 s on 16 vCPUs (AMD EPYC).", "a molecule's r²SCAN+rVV10 relaxation in VASP, and its single points in the other functionals, 2 runs (3 to 4 atoms): 344 to 457 s each on 16 vCPUs (AMD EPYC, Intel Xeon)."]}